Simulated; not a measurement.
{"formula": "SrLa2Pt2", "space_group": "P4/mbm", "property": "orbital make-up of the electronic states", "method": {"name": "r²SCAN, with Löwdin's projections of the states", "program": "our DFT code", "known_error": "In our tests on 61 crystals, our DFT code and VASP agreed within 0.05 eV on a centre and 1 point on a share nine times in ten, but another choice of orbitals often changes a share by 10 to 60% of itself, and typically moves a centre by 0.1 eV, or by 0.3 for an early metal's d and 0.7 for a metal's p."}, "notes": ["Our DFT code projects the states on free atoms' orbitals, made orthogonal by Löwdin's method, and our own script averages over energy, so counts and shares are approximate.", "A shell's centre is the mean energy of the middle 80% of its filled states, over all its element's atoms, and its marks are the means around their 10% and 90% points. Its count includes its share of the bonds, so a formally empty shell has one too.", "Energies are from the Fermi level, and states are counted down to −12 eV, or −17 for La 5d. A shell may have gaps between its marks, so its centre is a mean and needn't be a level. Weight in a distant band can pull a mark far out, and the centre too.", "Densities of states are of both spins, and are converged to about 5%, except beside narrow peaks and in dips. Those at the Fermi level are averaged over about 0.1 eV, so beside a steep edge they take in its tail.", "The rest of the states lies in shells that aren't named, such as most elements' outer s, or in no orbital, as between the atoms. Most metals' empty p shells aren't projected on, so their neighbours' counts and shares take in part of that weight.", "The empty d shell of Sr is projected on for the shares, and not for the counts.", "The d shells of Sr and La are wide enough to take in part of the neighbours' states, so their weight in the filled states and at the Fermi level can be too high.", "The f shell of La is empty in the free atom, so its count is mixed in from other states, and its weight in the filled states and at the Fermi level depends much on the projection.", "These states are calculated without spin–orbit coupling, which would split Pt 5d."], "structure": {"cell": {"a": 8.198, "c": 4.122}, "sites": [["Sr", "2a", 0, 0, 0], ["La", "4h", 0.155, 0.655, 0.5], ["Pt", "4g", 0.3627, 0.8627, 0]], "relaxed_in": "r²SCAN", "starting_structure": "a calculated one from the Alexandria database"}, "values": {"filled_shells": {"La 5d": {"electrons_per_atom": 2.2, "centre_eV": -2.32, "lower_mark_eV": -4.3, "upper_mark_eV": -0.2}, "La 4f": {"electrons_per_atom": 0.2, "centre_eV": -2.24, "lower_mark_eV": -3.7, "upper_mark_eV": -0.1}, "Pt 5d": {"electrons_per_atom": 9.1, "centre_eV": -3.27, "lower_mark_eV": -3.9, "upper_mark_eV": -2.6}}, "states_at_the_fermi_level_per_eV_per_atom": 0.8, "mean_states_per_eV_per_atom_in_ranges_from_the_fermi_level": {"−1.5 to 0 eV": 0.51, "−0.3 to 0 eV": 0.78, "0 to 0.3 eV": 0.72, "0 to 1.5 eV": 1.13}, "shares_at_the_fermi_level_percent": {"La 5d": 49, "Sr 4d": 19, "Pt 5d": 6, "La 4f": 6, "the rest": 19}, "states_at_the_fermi_level_per_eV_per_atom_of_its_element": {"Sr 4d": 0.75, "La 5d": 0.98, "La 4f": 0.13, "Pt 5d": 0.13}}, "ground_state": {"method": "r²SCAN", "program": "our DFT code", "energy_above_hull_meV_per_atom": 83, "magnetic_order": "none"}, "notes_on_the_results": {"notes": ["Within 1.5 eV of the Fermi level the density of states, per eV and atom and averaged over about 0.1 eV, is highest (1.67) at the upper end of that range. Within 1.5 eV of the Fermi level it is lowest (0.26) at the lower end of that range."]}, "run_times": {"this_property": ["Our DFT code, r²SCAN single point with density of states, 2 runs (10 atoms, 225 k-points, 1,024-point k-mesh for the density of states): 25 to 27 s each on 16 vCPUs (AMD EPYC).", "Of these, the runs added for the analysis of the shells (methods run: r²SCAN) used 6.7 vCPU-minutes.", "Of these, the runs added for the analysis of the Fermi level (methods run: r²SCAN) used 7.2 vCPU-minutes.", "A calculation may also rest on runs that weren't added for it."]}}